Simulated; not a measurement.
{"formula": "HgP2", "space_group": "P6_3/mmc", "property": "band gap", "method": {"name": "HSE06, without phonons or spin–orbit coupling, but for the values that name the coupling", "program": "dft"}, "notes": ["HSE06's band edges were sought on its k-mesh, at points where the ground state's bands lie at or near their edges, and where its own levels pointed to a narrower gap. So a place that symmetry doesn't fix is usually taken from those bands, and is only rough.", "The change that spin–orbit coupling makes to the gap is from HSE06 made self-consistent with it.", "In our tests on 16 gaps under 4 eV, HSE06 with the coupling was 0.2 eV narrower than measured on average, and it can be 1 eV narrower in an ionic crystal.", "Coordinates of k are in the reciprocal axes of the conventional cell."], "caution": "The crystal's structure or ground state is in some doubt; see the notes after the results.", "values": {"band_gap_eV": 0.36, "gap_type": "indirect", "valence_top_at": "K", "conduction_bottom_at": "near k = (0.5, 0, 0.33)", "least_direct_gap_eV": 0.51, "least_direct_gap_at": "K", "band_gap_with_spin_orbit_eV": 0.28, "least_direct_gap_with_spin_orbit_eV": 0.49}, "structure": {"cell": {"a": 3.264, "c": 14.633}, "sites": [["Hg", "2b", 0, 0, 0.25], ["P", "4f", "1/3", "2/3", 0.042]], "relaxed_in": "r²SCAN+rVV10", "starting_structure": "a calculated one from the Alexandria database"}, "ground_state": {"method": "r²SCAN+rVV10", "program": "dft", "energy_above_hull_meV_per_atom": 38, "band_gap_eV": 0.38, "band_gap_with_spin_orbit_eV": 0.35, "magnetic_order": "none"}, "notes_on_the_results": {"notes": ["The remaining notes are on the crystal's structure and ground state.", "Another structure of this formula, one built by analogy with a form of CdP₂, in space group Pna2_1, lies 34 meV per atom below the crystal."], "on_the_method": {"known_error": "In our tests on 27 semiconductors to which it gave under 1 eV, HSE06 missed the measured gap by 0.2 eV on average."}}, "run_times": {"this_property": ["HSE06 single point with band energies, 4 runs (6 atoms): from 7 s (50 k-points, bands at 2 k-points) to 25 s (128 k-points, bands at 3 k-points) on 16 vCPUs, summing to 51 s.", "HSE06+SOC single point with band energies (6 atoms, 50 k-points, bands at 2 k-points): 3.8 min on 16 vCPUs (Intel Xeon).", "Together these used 74 vCPU-minutes."]}}